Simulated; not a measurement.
{"formula": "PNF2", "space_group": "Cmc2_1", "property": "effective masses", "method": {"name": "r²SCAN+rVV10 without spin–orbit coupling or phonons, as the bare bands' conductivity masses, averaged over each edge's carriers at 300 K", "program": "The DFT code and BoltzTraP2 26.3.1", "known_error": "In our tests against HSE06 with spin–orbit coupling, r²SCAN's mean masses were 8% off for the electrons of 12 semiconductors and 13% off for the holes of nine, which were mostly too light."}, "notes": ["A carrier's mass is the harmonic mean over directions.", "The distance to the next band is the least at one k-point, among the states within 0.1 eV of the edge.", "Values are capped at 50 mₑ. A heavier mass is only rough, and the interpolation's noise can make it far too light.", "The remaining notes are on the crystal's structure and ground state.", "The gap of a halide in r²SCAN+rVV10 is typically 25 to 35% too narrow, by our tests."], "values": {"electron_mass_mₑ": 0.58, "electron_masses_by_direction_mₑ": {"along a": 0.56, "along b": 0.58, "along c": 0.59}, "electron_density_of_states_mass_mₑ": 0.57, "effective_density_of_conduction_states_at_300_K_per_cm3": 1.1e+19, "conduction_bottom_at": "Γ", "distance_to_the_next_conduction_band_eV": 0.49, "hole_mass_mₑ": 2.8, "hole_masses_by_direction_mₑ": {"along c": 1.1, "along b": 9.4, "along a": "over 50"}, "hole_density_of_states_mass_mₑ": 11, "effective_density_of_valence_states_at_300_K_per_cm3": 8.8e+20, "valence_top_at": "Γ", "distance_to_the_next_valence_band_eV": 0.0}, "structure": {"cell": {"a": 8.373, "b": 5.143, "c": 4.907}, "sites": [["P", "4a", 0, 0.144, 0], ["N", "4a", 0, 0.0999, 0.3135], ["F", "8b", 0.1399, 0.3279, 0.9304]], "relaxed_in": "r²SCAN+rVV10", "starting_structure": "a calculated one from the Materials Project"}, "ground_state": {"method": "r²SCAN+rVV10", "program": "dft", "energy_above_hull_meV_per_atom": 0, "magnetic_order": "none"}, "notes_on_the_results": {"notes": ["Holes, whose edge lies at Γ: 1.06 mₑ along c, 9.39 along b and 64 along a, with a harmonic mean of 2.81. Their density-of-states mass, with all bands and valleys, is 10.7 mₑ. At the edge's own wavevector, the next band lies 0.12 eV lower. Among the states within 0.1 eV of the edge, that vertical distance falls to zero."]}, "run_times": {"this_property": ["r²SCAN+rVV10 single point with band energies, 3 runs (8 atoms, 96 k-points): from 6 s (bands at 1 k-point) to 21 s (bands at 169 k-points) on 4 vCPUs, summing to 36 s.", "r²SCAN+rVV10 single point with band energies, 3 runs (8 atoms, 96 k-points): from 4 s (bands at 254 k-points) to 9 s (bands at 320 k-points) on 16 vCPUs, summing to 18 s.", "BoltzTraP2, band interpolation and Boltzmann transport (8 atoms, 3 bands, 483 irreducible k-points): 6 s on 4 vCPUs (AMD EPYC).", "Together these used 7.6 vCPU-minutes."]}}